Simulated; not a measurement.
{"formula": "GeSb2Se4", "space_group": "R-3m", "property": "Mössbauer parameters", "of": {"nucleus": "121Sb"}, "method": {"name": "r²SCAN+rVV10", "program": "dft", "known_error": "In our tests its isomer shifts missed 16 measured ones by 0.5 mm/s on average, and its quadrupole couplings missed 83 measured ones of various elements, three of them Sb's, by 10% in the median."}, "notes": ["The parameters are for atoms at rest. Velocities are for the γ ray of 37.13 keV. The coupling is eQVzz, for the ground level's tabulated quadrupole moment Q of −543 mb (Stone, IAEA, INDC(NDS)-0833, 2021).", "The isomer shift is against InSb, from the density at the nucleus by a straight line that is fitted to the measured shifts of 16 sites. In our tests that line put InSb itself at +0.47 mm/s, and not at zero. How well it ranks similar crystals hasn't been tested.", "Spin–orbit coupling is left out, which can move the gradients at and beside Sb. In our tests it moved some heavy elements' by next to nothing, and Bi's in Bi₂Se₃ by over half.", "The remaining notes are on the crystal's structure and ground state.", "The ground state's two gaps alone don't show whether spin–orbit coupling has inverted the bands."], "caution": "The crystal's structure or ground state is in some doubt; see the notes after the results.", "structure": {"cell": {"a": 4.009, "c": 38.682}, "sites": [["Ge", "3a", 0, 0, 0], ["Sb", "6c", 0, 0, 0.4236], ["Se", "6c", 0, 0, 0.1302], ["Se", "6c", 0, 0, 0.2923]], "relaxed_in": "r²SCAN+rVV10", "starting_structure": "a calculated one from the Open Quantum Materials Database"}, "values": {"sites": {"Sb": {"isomer_shift_mm_per_s": -7.14, "quadrupole_coupling_mm_per_s": 0.62, "Vzz_1e21_V_per_m2": -1.41, "asymmetry": 0, "Vzz_axis": "along c"}}}, "ground_state": {"method": "r²SCAN+rVV10", "program": "dft", "energy_above_hull_meV_per_atom": 30, "magnetic_order": "none"}, "notes_on_the_results": {"notes": ["By Löwdin's projections, Sb's valence shell holds 1.93 s and 2.49 p electrons, of which the p orbital along the axis of Vzz holds 0.83 electrons, and the two across it 0.83 each on average. These counts move charge from anions to cations, so they compare only between sites with like neighbours, and to about 0.03 electron. In our tests an imbalance of under 0.2 electron followed the gradient poorly. In a few test crystals an s electron was worth about −19 mm/s of shift, and a p electron +1.", "The remaining notes are on the crystal's structure and ground state.", "In r²SCAN+rVV10, a gap as narrow as this crystal's is often half the real one, or less."]}, "run_times": {"this_property": ["r²SCAN+rVV10 single point with electric field gradients (7 atoms, 256 k-points): 12 s on 4 vCPUs (AMD EPYC).", "r²SCAN+rVV10 single point (7 atoms, 256 k-points): 15 s on 4 vCPUs (AMD EPYC).", "Together these used 1.8 vCPU-minutes."]}}